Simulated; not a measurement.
{"formula": "LaCu2GaSi", "space_group": "P4/nmm", "property": "electric field gradients and quadrupole couplings", "method": {"name": "r²SCAN", "program": "dft", "known_error": "In our tests on 74 crystals, 83 quadrupole couplings of various elements lay typically 10% from the measured ones, and within 25% four times in five, though small ones can be far off."}, "notes": ["The gradients are for atoms at rest. Vzz is the tensor's principal value of largest size. A coupling is the size of eQVzz/h, for the isotope's tabulated quadrupole moment Q (Stone, IAEA, INDC(NDS)-0833, 2021). A site's number counts its element's sites in the structure's order."], "caution": "Some of these results are doubtful; see the notes after them.", "values": {"sites": {"La": {"Vzz_1e21_V_per_m2": 6.76, "asymmetry": 0.0, "isotope": "139La", "quadrupole_coupling_size_MHz": 33.7, "highest_NQR_line_MHz": 7.21}, "Cu1": {"Vzz_1e21_V_per_m2": -1.25, "asymmetry": 0.0, "Vzz_axis": "along c", "isotope": "63Cu", "quadrupole_coupling_size_MHz": 6.63, "highest_NQR_line_MHz": 3.31}, "Cu2": {"Vzz_1e21_V_per_m2": -0.67, "asymmetry": 0.0, "Vzz_axis": "along c (towards a neighbouring Si)", "isotope": "63Cu", "quadrupole_coupling_size_MHz": 3.59, "highest_NQR_line_MHz": 1.79}, "Ga": {"Vzz_1e21_V_per_m2": -6.02, "asymmetry": 0.0, "isotope": "69Ga", "quadrupole_coupling_size_MHz": 24.9, "highest_NQR_line_MHz": 12.4}, "Si": {"Vzz_1e21_V_per_m2": 1.02, "asymmetry": 0.0}}}, "structure": {"origin_choice": 2, "cell": {"a": 4.18, "c": 10.073}, "sites": [["La", "2c", 0.25, 0.25, 0.2406], ["Cu", "2a", 0.75, 0.25, 0], ["Cu", "2c", 0.25, 0.25, 0.6377], ["Ga", "2b", 0.75, 0.25, 0.5], ["Si", "2c", 0.25, 0.25, 0.875]], "relaxed_in": "r²SCAN", "starting_structure": "a guess, made by putting other elements into another crystal's structure, and relaxing or resizing it with learned potentials"}, "ground_state": {"method": "r²SCAN", "program": "dft", "energy_above_hull_meV_per_atom": 0, "magnetic_order": "none"}, "notes_on_the_results": {"notes": ["By Löwdin's projections, Cu1's d orbitals hold 9.67 electrons, and dxy + dx²−y² − (dxz + dyz)/2 − dz² is +0.02, with z along the axis of Vzz; Cu2's d orbitals hold 9.67 electrons, and dxy + dx²−y² − (dxz + dyz)/2 − dz² is 0.00, with z along the axis of Vzz. These counts move charge from anions to cations, so they compare only between sites with like neighbours, and to about 0.03 electron. A positive imbalance makes Vzz more positive, but uneven p orbitals, which aren't counted, often outweigh it.", "At La, Ga and Si, a coarser mesh of k-points may change the gradient by up to a quarter, or by 0.04 × 10²¹ V/m² where it is small."]}, "run_times": {"this_property": ["r²SCAN single point with electric field gradients (10 atoms, 2,250 k-points): 21 s on 16 vCPUs (AMD EPYC).", "r²SCAN single point with electric field gradients (10 atoms, 1,024 k-points): 39 s on 4 vCPUs (AMD EPYC).", "r²SCAN single point (10 atoms, 486 k-points): 33 s on 4 vCPUs (AMD EPYC).", "Together these used 10 vCPU-minutes."]}}